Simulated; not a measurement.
{"formula": "C10H16O", "space_group": "P2_1", "property": "relaxed structure and formation energy", "method": {"name": "r²SCAN+rVV10", "program": "dft", "known_error": "On molecular and organic crystals with hydrogen in our tests, none with a Hubbard U, it put 14 formation energies 0.1 eV per atom below their measured enthalpies, and made volumes 5% too small, on average. Its competing phases and elements may have used any of our builds. Put on one zero, their energies agreed within 0.13 meV per atom in nine of ten, but about one magnetic run in fifty ended in another state."}, "notes": ["A learned potential took the relaxation's first steps, and DFT finished it. No distortion of lower symmetry was looked for, except any that an order of spins or orbitals brings, so the crystal may be unstable against one.", "The hull is built from a list of measured and predicted phases of these elements, in the same method. Most of those were relaxed by a learned potential and then loosely by DFT, which in a few left the potential's cell as it was.", "The formation energy leaves out zero-point energy, which matters with so much hydrogen.", "The cohesive energy is relative to free atoms, and not to free molecules.", "An organic compound can lie far above the hull and still keep, since its bonds change only over high barriers.", "The groups are judged by their atoms' distances, and leave out bonds to metals.", "A label such as C1 counts that element's sites, in the structure's order.", "The formation energy is relative to graphite, H₂ molecules and O₂ molecules.", "Our list of phases has no other structure of this formula, so none was compared.", "In a crystal of molecules, the gap in r²SCAN+rVV10 was typically 35 to 45% narrower than by G₀W₀ in our tests."], "structure": {"cell": {"a": 5.905, "b": 10.03, "c": 6.99, "beta": 91.87}, "sites": [["C", "2a", 0.0085, 0, 0.1378], ["C", "2a", 0.034, 0.1191, 0.276], ["C", "2a", 0.091, 0.0486, 0.469], ["C", "2a", 0.1229, 0.4946, 0.4391], ["C", "2a", 0.2236, 0.1308, 0.6182], ["C", "2a", 0.2337, 0.9306, 0.4019], ["C", "2a", 0.2436, 0.9395, 0.1858], ["C", "2a", 0.2474, 0.1845, 0.1977], ["C", "2a", 0.3171, 0.8148, 0.0853], ["C", "2a", 0.4003, 0.0633, 0.1574], ["H", "2a", 0.0088, 0.5307, 1.0119], ["H", "2a", 0.0754, 0.4346, 0.3138], ["H", "2a", 0.111, 0.6859, 0.7158], ["H", "2a", 0.1303, 0.4321, 0.8312], ["H", "2a", 0.1182, 0.2127, 0.6681], ["H", "2a", 0.2259, 0.4318, 0.5352], ["H", "2a", 0.2276, 0.5781, 0.3941], ["H", "2a", 0.1989, 0.7328, 0.107], ["H", "2a", 0.2022, 0.2375, 0.0652], ["H", "2a", 0.2685, 0.0674, 0.7407], ["H", "2a", 0.3286, 0.8318, 0.9314], ["H", "2a", 0.329, 0.256, 0.2946], ["H", "2a", 0.3794, 0.173, 0.5645], ["H", "2a", 0.4606, 0.0621, 0.0113], ["H", "2a", 0.4834, 0.7826, 0.1409], ["H", "2a", 0.4501, 0.5601, 0.7468], ["O", "2a", 0.3239, 0.8474, 0.505]], "relaxed_in": "r²SCAN+rVV10", "before_relaxation": {"source": "a measured one from the Crystallography Open Database", "space_group": "P2_1", "cell": {"a": 6.052, "b": 10.275, "c": 7.162, "beta": 91.34}, "sites": [["C", "2a", 0.014, 0, 0.1455], ["C", "2a", 0.0405, 0.1164, 0.2811], ["C", "2a", 0.0983, 0.0467, 0.4685], ["C", "2a", 0.112, 0.4963, 0.4392], ["C", "2a", 0.2299, 0.1265, 0.6118], ["C", "2a", 0.2344, 0.9319, 0.3999], ["C", "2a", 0.2451, 0.9422, 0.189], ["C", "2a", 0.2476, 0.1801, 0.2011], ["C", "2a", 0.3129, 0.8186, 0.0892], ["C", "2a", 0.3949, 0.0621, 0.1567], ["H", "2a", 0.0048, 0.5276, 0.9864], ["H", "2a", 0.071, 0.442, 0.3314], ["H", "2a", 0.0912, 0.6749, 0.7145], ["H", "2a", 0.1073, 0.4407, 0.82], ["H", "2a", 0.1433, 0.2026, 0.6481], ["H", "2a", 0.1984, 0.4445, 0.5297], ["H", "2a", 0.2007, 0.5702, 0.3978], ["H", "2a", 0.2084, 0.7488, 0.1171], ["H", "2a", 0.2107, 0.2306, 0.0868], ["H", "2a", 0.2626, 0.0729, 0.7222], ["H", "2a", 0.3125, 0.8341, 0.9542], ["H", "2a", 0.3206, 0.2382, 0.2939], ["H", "2a", 0.3686, 0.1554, 0.5572], ["H", "2a", 0.4436, 0.0653, 0.0257], ["H", "2a", 0.4617, 0.7931, 0.132], ["H", "2a", 0.4731, 0.5597, 0.7591], ["O", "2a", 0.3206, 0.8488, 0.4979]]}}, "values": {"formation_energy_eV_per_atom": -0.191, "energy_above_hull_meV_per_atom": 94, "cohesive_energy_eV_per_atom": 4.54, "band_gap_eV": 4.12, "gap_is_direct": false, "least_direct_gap_eV": 4.15, "density_g_per_cm3": 1.22, "volume_Å3_per_atom": 7.66, "magnetic_order": "none", "covalent_groups_of_non_metals_per_formula_unit": {"C10H16O": 1}, "dimensions_of_bonding": 0, "is_polar": true, "nearest_neighbours_Å": {"C–H": 1.09, "C–O": 1.21, "C–C": 1.51}, "neighbours": {"C1, C8 and C10": "2 H at 1.09 Å (107 to 109° apart) and 2 C at 1.54 to 1.56 Å (C–C–C 96 to 104°)", "C2": "1 H at 1.09 Å and 3 C (2 at 1.54 and 1 at 1.55 Å)", "C3 and C7": "4 C at 1.51 to 1.56 Å", "C4, C5 and C9": "3 H at 1.09 Å and 1 C at 1.51 to 1.53 Å", "C6": "1 O at 1.21 Å and 2 C at 1.52 and 1.54 Å", "H1, H2, H3, H4, H5, H6, H7, H8, H9, H10, H11, H12, H13, H14, H15 and H16": "1 C at 1.09 Å", "O": "1 C at 1.21 Å"}, "lowest_mixture_of_other_formulas": [{"formula": "CH4", "space_group": "I-43m", "share_of_atoms": 0.648, "formation_energy_eV_per_atom": -0.258, "structure_is_from": "the Materials Project"}, {"formula": "C", "share_of_atoms": 0.241}, {"formula": "H2O", "space_group": "R-3", "share_of_atoms": 0.111, "formation_energy_eV_per_atom": -1.067, "structure_is_from": "the Materials Project"}], "energy_above_that_mixture_meV_per_atom": 94}, "measured": ["Measured at 150 K: a = 6.052 Å, b = 10.275 Å, c = 7.162 Å and β = 91.34° (Bond and Davies, Acta Crystallographica E, 2001; COD 2200617). The relaxed volume is 7.1% smaller. In the measured cell, the relaxed fractional coordinates put every atom but H within 0.08 Å of its measured place, and every H within 0.24 Å. A measured place of H is often rough, above all where it was found with X-rays, which hardly see H and put it too near the atom that it is bonded to."], "notes_on_the_results": {"notes": ["Its volume ends 7% smaller than in the measured structure from which it began. The calculation leaves out thermal and zero-point expansion.", "The strongest bonds, judged by their lengths, form separate C₁₀H₁₆O groups, and the shortest contact between those is H–H at 2.17 Å. Between atoms other than H it is C–C at 3.49 Å.", "No moments survive from a start with parallel spins.", "The band gap is indirect, from the zone-boundary point k = (0.5, 0, −0.5) to the zone-boundary point k = (0.5, 0, 0). The least direct gap lies at the zone-boundary point k = (0.5, 0, −0.5). Here k is in the reciprocal axes of the conventional cell."]}, "run_times": {"relaxation_and_ground_state": ["The learned potential PET-MAD, first guess at the structure, which DFT may not use (54 atoms): 34 s on 4 vCPUs (AMD EPYC).", "r²SCAN+rVV10 single point (54 atoms, 24 k-points, spin-polarised): 15 s on 16 vCPUs (AMD EPYC).", "r²SCAN+rVV10 relaxation, 2 runs (54 atoms): 18 s (96 k-points, 2 steps) and 32 s (24 k-points, 12 steps) on 16 vCPUs.", "r²SCAN+rVV10 single point with band energies, 3 runs (54 atoms, 24 k-points): from 10 s (bands at 10 k-points) to 22 s (bands at 80 k-points) on 16 vCPUs (AMD EPYC), summing to 48 s.", "Together these used 32 vCPU-minutes."]}}